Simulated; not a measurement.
{"material": "GaN with La on 16.7% of the cation sites, as a (0001) film at +1% biaxial strain", "series": ["GaN with 8 X on cation sites, in a cell of 48 formula units, as a film at +1% strain: the element X changes", "Wurtzites with 8 La on cation sites, in a cell of 48 formula units, as a film at +1% strain: the host changes", "GaN with n La on cation sites, in a cell of 48 formula units, as a film at +1% strain: the number n changes", "GaN with 8 La on cation sites, in a cell of 48 formula units, as a film: the strain changes"], "method": "Plane-wave PAW DFT in our DFT code, with static nuclei, in a neutral periodic cell of 48 formula units, Ga40La8N48. Structures were searched with the learned potential PET-MAD, which also proposed the steps, and relaxed on r²SCAN+rVV10's forces at the k-point (¼, ¼, ¼). Values in r²SCAN, PBEsol and LDA are each relaxed again in that functional, on its own lattice, and HSE06's are single points on the r²SCAN+rVV10 structures. Energies, gaps and charges are taken on four k-points that include Γ, after a search for lower electronic states, which also tries spin in the main method, and in the others if the gap is narrow. A gap is between the last filled and the first empty level there, a defect's included. The smooth cutoff is centred at 570 eV, or 510 eV in HSE06. The film is a bulk cell with no surfaces, whose plane is held at this strain from the same composition's stress-free wurtzite phase (positive is tensile). Its height is free. The cations are in one fixed quasi-random arrangement. Coordinations are Hoppe's effective ones, with their weighted bond lengths. The dopants' and vacancies' sites aren't searched again in the reversed state, so it can differ in energy. Uniform reversal is a climbing elastic band on which the columns of atoms along c are held in step. The atoms are otherwise free. A barrier is its top over the starting state. That top wasn't tested for a second unstable direction, so a lower way may lie beside it. The polarisation is half the charge that a reversal moves along c, by Berry phases. Those phases, and the images' and the reversed state's energies, are at (¼, ¼, ¼). The steepest slope is the field along c at which the band's own path would run downhill throughout. Nothing is relaxed in a field, so it only estimates the intrinsic coercive field. Real films switch by nuclei and moving walls, at lower fields. The free path holds no atoms, and its barrier depends on the cell's size. It was searched with PET-MAD, on which its way between the saddles rests. The other methods have only the saddle that is highest in the main one.", "known_errors": ["The checks against measurements give mean differences, for r²SCAN+rVV10 unless another method is named. Our marks were set beforehand. A value's is in brackets, and changes between compositions or stresses have to be within 50% of their size, with 80% going the right way.", "The polarisation, against the remanent one of AlScN, AlBN, AlYN, AlGdN, GaScN and ZnMgO films: 7% off on 15 values (mark 10%); the changes are 37% off; 6 of 6 go the right way. This met our marks.", "The steepest slope of a uniform reversal's energy against its polarisation, in stress-free cells, against alloy films' coercive fields: 4.0 times as large on 9 values (mark 50%). This missed our marks. In clamped AlScN it's 6 times. Films switch by nuclei and moving walls.", "That slope's relative changes, against those of coercive fields: the changes are 39% off; 12 of 14 go the right way. This met our marks.", "Barriers have no measured values. Other dopants weren't checked, nor the effects of vacancies.", "VASP's r²SCAN+rVV10 differs by 1% on 6 barriers (of 228 meV per formula unit on average).", "In undoped crystals, on 24 barriers (of 409 meV per formula unit on average), the differences from the RPA are 3% for r²SCAN+rVV10, 4% for r²SCAN, 8% for PBEsol, 4% for LDA and 2% for HSE06.", "The free path is searched twice, the second time harder, and the lower sound one is kept. ", "Our DFT code warns that the Berry phases' mesh is coarse, but 2×2×4 k-points changed 7 polarisations by 0.2% at most.", "Another quasi-random arrangement of the dopants changed 12 uniform barriers by 4% on average, and 19 meV per formula unit at most."], "starting_state": {"r²SCAN+rVV10": {"a_A": 3.346, "c_A": 5.293, "c_over_a": 1.582, "mean_u": 0.3831, "least_and_most_buckling_of_a_column_A": [0.14, 0.76], "volume_per_cation_site_A3": 25.66, "by_element": {"Ga": {"coordination": 3.9, "bond_A": 1.974, "bader_charge_e": 1.62}, "La": {"coordination": 4.1, "bond_A": 2.358, "bader_charge_e": 1.86}, "N": {"coordination": 3.5, "bond_A": 1.987, "bader_charge_e": -1.66}}, "mean_stress_in_the_plane_GPa": 3.1}, "gap_eV": {"r²SCAN+rVV10": 1.64, "HSE06": 2.51}}, "uniform_reversal": {"by the layered hexagonal structure": {"motion": "Each buckled layer flattens, and buckles the other way.", "barrier_meV_per_formula_unit": {"r²SCAN+rVV10": 422.7, "r²SCAN": 412.5, "PBEsol": 396.9, "LDA": 418.7, "HSE06": 421.2}, "polarisation_uC_per_cm2": {"r²SCAN+rVV10": 116.3, "r²SCAN": 115.7, "PBEsol": 115.6, "LDA": 117.9}, "steepest_slope_as_a_field_there_and_back_MV_per_cm": {"r²SCAN+rVV10": [36.0, 36.8], "r²SCAN": [35.4, 36.1], "PBEsol": [34.3, 35.2], "LDA": [36.5, 37.3]}, "reversed_state's_energy_meV_per_formula_unit": {"r²SCAN+rVV10": 8.8, "r²SCAN": 8.2, "PBEsol": 7.6, "LDA": 8.7}, "r²SCAN+rVV10": {"anions'_mean_travel_against_the_cations_A": 1.238, "effective_charge_of_an_anion_over_that_travel_e": -3.01, "images": {"charge_switched_uC_per_cm2": [0.0, 0.6, 3.3, 17.1, 42.8, 77.2, 119.2, 157.7, 189.6, 214.2, 229.2, 232.2, 232.6], "energy_meV_per_formula_unit": [0.0, 1.5, 12.9, 76.3, 220.8, 365.7, 423.5, 371.3, 236.1, 95.9, 23.7, 10.5, 8.8], "largest_force_left_eV_per_A": 0.06}}, "top": {"r²SCAN+rVV10": {"a_A": 3.346, "c_A": 5.331, "c_over_a": 1.593, "mean_u": 0.5032, "least_and_most_buckling_of_a_column_A": [-0.04, 0.0], "volume_per_cation_site_A3": 25.84, "by_element": {"Ga": {"coordination": 3.3, "bond_A": 1.907, "bader_charge_e": 1.62}, "La": {"coordination": 4.1, "bond_A": 2.353, "bader_charge_e": 1.87}, "N": {"coordination": 2.9, "bond_A": 1.909, "bader_charge_e": -1.67}}, "mean_stress_in_the_plane_GPa": -5.8}, "gap_eV": {"r²SCAN+rVV10": 1.39, "HSE06": 2.23}}}}, "lowest_free_path_found": {"search": "PET-MAD relaxed 10 paths, towards 1 reversed state. The one that was kept, by its r²SCAN+rVV10 top, began as the route by the layered hexagonal structure, taken by single columns. It has 22 high summits in PET-MAD, of which r²SCAN+rVV10 refined 1.", "barrier_meV_per_formula_unit": {"r²SCAN+rVV10": 64.9, "r²SCAN": 58.1, "PBEsol": 61.9, "LDA": 66.9, "HSE06": 56.4}, "r²SCAN+rVV10": {"barrier_eV_per_cell": 3.12, "barrier_over_the_lowest_uniform_one": 0.15, "columns_at_the_top": {"under a fifth of the way": 10, "on their way": 1, "over four fifths of the way": 13}}, "top": {"r²SCAN+rVV10": {"a_A": 3.346, "c_A": 5.418, "c_over_a": 1.619, "mean_u": 0.4997, "least_and_most_buckling_of_a_column_A": [-0.8, 0.84], "volume_per_cation_site_A3": 26.27, "by_element": {"Ga": {"coordination": 3.9, "bond_A": 1.962, "bader_charge_e": 1.62}, "La": {"coordination": 4.3, "bond_A": 2.397, "bader_charge_e": 1.89}, "N": {"coordination": 3.4, "bond_A": 1.973, "bader_charge_e": -1.67}}, "mean_stress_in_the_plane_GPa": 2.6}, "gap_eV": {"r²SCAN+rVV10": 1.53, "HSE06": 2.38}}}, "changes": {"from": "GaN with La on 16.7% of the cation sites, as a (0001) film at 0% biaxial strain", "the barrier to uniform reversal by the layered hexagonal structure, in meV per formula unit": {"r²SCAN+rVV10": -26.2, "r²SCAN": -22.1, "PBEsol": -26.5, "LDA": -28.1, "HSE06": -23.2, "methods_agree_on_the_sign": "yes"}, "the barrier on the lowest free path found, in meV per formula unit": {"r²SCAN+rVV10": -5.1, "r²SCAN": -3.5, "PBEsol": -2.4, "LDA": -4.3, "HSE06": -1.3, "methods_agree_on_the_sign": "too close to tell"}, "the polarisation that reverses by the layered hexagonal structure, in μC/cm²": {"r²SCAN+rVV10": -4.0, "r²SCAN": -3.9, "PBEsol": -4.2, "LDA": -4.3, "methods_agree_on_the_sign": "yes"}}, "r²SCAN+rVV10_structure_at_the_top_by_the_layered_hexagonal_structure": {"cell_A": [[10.038, 0.0, 0.0], [0.0, 11.591, 0.0], [0.0, 0.0, 10.662]], "fractional_positions": {"Ga": "0.9952 0.0049 0.9526; 0.1622 0.2405 0.9586; 0.0003 0.1645 0.2236; 0.1779 0.4128 0.1639; 0.9912 0.9943 0.4935; 0.1434 0.2425 0.4767; 0.9875 0.1671 0.7279; 0.1607 0.3998 0.7451; 0.0006 0.4954 0.9331; 0.1574 0.7566 0.9602; 0.0140 0.6847 0.2066; 0.1628 0.9375 0.1690; 0.9879 0.4962 0.5237; 0.1492 0.7462 0.4608; 0.9912 0.6717 0.7424; 0.1571 0.9295 0.7574; 0.3359 0.0119 0.9619; 0.4999 0.2577 0.9763; 0.3273 0.1781 0.2153; 0.5156 0.3937 0.2131; 0.4993 0.2475 0.4620; 0.3252 0.1574 0.7172; 0.3376 0.4972 0.9602; 0.4982 0.7494 0.9470; 0.4962 0.9387 0.2098; 0.5074 0.7505 0.4781; 0.5052 0.9199 0.7302; 0.8319 0.2607 0.9758; 0.6739 0.1580 0.2616; 0.6706 0.9924 0.4805; 0.8335 0.2469 0.4867; 0.6659 0.1562 0.6915; 0.8314 0.4143 0.7209; 0.6750 0.5002 0.9788; 0.8408 0.7419 0.9695; 0.8509 0.9211 0.2514; 0.6645 0.5000 0.4703; 0.8407 0.7449 0.4893; 0.6829 0.6727 0.7316; 0.8348 0.9148 0.7061", "La": "0.3244 0.9965 0.4640; 0.5110 0.4080 0.7165; 0.3220 0.6660 0.2038; 0.2993 0.4773 0.4376; 0.3195 0.6792 0.7082; 0.6751 0.0018 0.9781; 0.8785 0.4244 0.2506; 0.6700 0.6783 0.2196", "N": "0.0030 0.0084 0.2150; 0.1550 0.2495 0.1846; 0.9933 0.1539 0.5074; 0.1002 0.3915 0.4531; 0.9903 0.0032 0.7347; 0.1620 0.2364 0.7538; 0.9849 0.1698 0.9480; 0.1682 0.4129 0.9609; 0.0762 0.5370 0.2289; 0.1472 0.7799 0.1499; 0.0053 0.6558 0.5081; 0.1327 0.9001 0.4676; 0.0002 0.4926 0.7322; 0.1344 0.7720 0.7752; 0.9945 0.6558 0.9440; 0.1684 0.9410 0.9631; 0.3288 0.0129 0.2154; 0.5056 0.2340 0.2478; 0.3178 0.1997 0.4535; 0.5161 0.4092 0.4732; 0.3239 0.9947 0.7127; 0.4938 0.2141 0.6921; 0.3390 0.1742 0.9815; 0.5019 0.4188 0.9562; 0.3495 0.4610 0.2038; 0.4923 0.7873 0.1798; 0.3302 0.6906 0.4608; 0.5223 0.9048 0.5110; 0.3031 0.4846 0.6973; 0.5272 0.7552 0.7492; 0.3315 0.6599 0.9588; 0.4753 0.9128 0.9330; 0.6732 0.9959 0.2339; 0.8396 0.2310 0.2685; 0.6650 0.1574 0.4755; 0.8225 0.4188 0.4918; 0.6765 0.9986 0.7275; 0.8235 0.2518 0.6970; 0.6669 0.1965 0.9808; 0.8458 0.4191 0.9818; 0.6649 0.4810 0.1905; 0.8702 0.7607 0.2726; 0.6657 0.6617 0.4733; 0.8318 0.9137 0.4784; 0.6988 0.5170 0.7611; 0.8372 0.7535 0.6894; 0.6718 0.6716 0.9792; 0.8640 0.8966 0.9825"}}, "run_times": ["one route's r²SCAN+rVV10 relaxations and elastic bands in our DFT code, with starts and steps from PET-MAD (96 atoms): 1,004 s on 8 vCPUs (AMD EPYC).", "a search for paths with PET-MAD, and its r²SCAN+rVV10 saddles in our DFT code, 2 runs (96 atoms): 4,661 to 12,284 s each on 8 vCPUs (Intel Xeon).", "r²SCAN+rVV10 single points in our DFT code, with a search for lower electronic states and Bader charges (96 atoms): 906 s on 8 vCPUs (Intel Xeon).", "the phases, bands and saddle relaxed again in r²SCAN, in our DFT code, with steps from PET-MAD (96 atoms): 1,522 s on 8 vCPUs (Intel Xeon).", "r²SCAN single points in our DFT code, with a search for lower electronic states (96 atoms): 148 s on 8 vCPUs (Intel Xeon).", "the phases, bands and saddle relaxed again in PBEsol, in our DFT code, with steps from PET-MAD (96 atoms): 585 s on 8 vCPUs (AMD EPYC).", "PBEsol single points in our DFT code, with a search for lower electronic states (96 atoms): 142 s on 8 vCPUs (Intel Xeon).", "the phases, bands and saddle relaxed again in LDA, in our DFT code, with steps from PET-MAD (96 atoms): 1,055 s on 8 vCPUs (Intel Xeon).", "LDA single points in our DFT code, with a search for lower electronic states (96 atoms): 75 s on 8 vCPUs (Intel Xeon).", "HSE06 single points in our DFT code, with a search for lower electronic states (96 atoms): 1,373 s on 16 vCPUs (Intel Xeon).", "r²SCAN+rVV10 single points in our DFT code, with a search for lower electronic states and Berry phases (96 atoms): 473 s on 8 vCPUs (Intel Xeon).", "r²SCAN single points in our DFT code, with a search for lower electronic states and Berry phases (96 atoms): 176 s on 8 vCPUs (AMD EPYC).", "PBEsol single points in our DFT code, with a search for lower electronic states and Berry phases (96 atoms): 162 s on 8 vCPUs (Intel Xeon).", "LDA single points in our DFT code, with a search for lower electronic states and Berry phases (96 atoms): 138 s on 8 vCPUs (Intel Xeon)."]}